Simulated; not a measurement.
{"formula": "YCu4Au8", "space_group": "I4/mmm", "property": "electric field gradients and quadrupole couplings", "method": {"name": "r²SCAN", "program": "dft", "known_error": "These runs use's own PAW data, which differ from the ground state's."}, "notes": ["The gradients are for atoms at rest. Vzz is the tensor's principal value of largest size. A coupling is the size of eQVzz/h, for the isotope's tabulated quadrupole moment Q (Stone, IAEA, INDC(NDS)-0833, 2021). A site's number counts its element's sites in the structure's order.", "Spin–orbit coupling is left out, which can move the gradients at and beside Au. In our tests it moved some heavy elements' by next to nothing, and Bi's in Bi₂Se₃ by over half."], "caution": "Some of these results are doubtful; see the notes after them.", "structure": {"cell": {"a": 9.082, "c": 5.243}, "sites": [["Y", "2a", 0, 0, 0], ["Cu", "8f", 0.25, 0.25, 0.25], ["Au", "8i", 0.3356, 0, 0], ["Au", "8j", 0.2813, 0.5, 0]], "relaxed_in": "r²SCAN", "starting_structure": "a calculated one from the Alexandria database"}, "values": {"sites": {"Y": {"Vzz_1e21_V_per_m2": 1.34, "asymmetry": 0.0}, "Cu": {"Vzz_1e21_V_per_m2": 2.4, "asymmetry": 0.69, "isotope": "63Cu", "quadrupole_coupling_size_MHz": 12.7, "highest_NQR_line_MHz": 6.85}, "Au1": {"Vzz_1e21_V_per_m2": 15.7, "asymmetry": 0.25, "Vzz_axis": "at right angles to c (along its bonds to Au and Y)", "isotope": "197Au", "quadrupole_coupling_size_MHz": 208, "highest_NQR_line_MHz": 105}, "Au2": {"Vzz_1e21_V_per_m2": -14.8, "asymmetry": 0.39, "Vzz_axis": "at right angles to c", "isotope": "197Au", "quadrupole_coupling_size_MHz": 195, "highest_NQR_line_MHz": 100}}}, "ground_state": {"method": "r²SCAN", "program": "dft", "energy_above_hull_meV_per_atom": 0, "magnetic_order": "none"}, "notes_on_the_results": {"notes": ["By Löwdin's projections in the DFT code, Au1's d orbitals hold 9.76 electrons, and dxy + dx²−y² − (dxz + dyz)/2 − dz² is +0.02, with z along the axis of Vzz; Au2's d orbitals hold 9.73 electrons, and dxy + dx²−y² − (dxz + dyz)/2 − dz² is +0.01, with z along the axis of Vzz. These counts move charge from anions to cations, so they compare only between sites with like neighbours, and to about 0.03 electron. A positive imbalance makes Vzz more positive, but uneven p orbitals, which aren't counted, often outweigh it.", "The gradient at Au1 and Au2 is less sure than the known error says. Those of linear gold(I) were 11 to 38% too small, and those of square-planar gold(III) up to 1.9 mm/s off, most of all where the measured one is near zero.", "At Y and Cu, a coarser mesh of k-points may change the gradient by up to a quarter, or by 0.04 × 10²¹ V/m² where it is small."]}, "run_times": {"this_property": ["r²SCAN single point with electric field gradients (13 atoms, 864 k-points): 2.8 min on 4 vCPUs (Intel Xeon).", "r²SCAN single point with electric field gradients on a coarser k-mesh as a check (13 atoms, 384 k-points): 42 s on 4 vCPUs (Intel Xeon).", "r²SCAN single point (13 atoms, 384 k-points): 52 s on 4 vCPUs (Intel Xeon).", "Together these used 18 vCPU-minutes."]}}